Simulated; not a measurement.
{"series": "Exchange of hydroxide, oxide or water for HF, to give Cr(VI) with 1 × fluoride, at a net charge of q", "what_changes": "the net charge q, by protons", "about": "These values are gathered from the members' own records, and the series may have further members that aren't given here. A pair of members is compared in the methods that have both. The methods disagree on it if two put it in opposite orders, each by more than any stated margin, and it's otherwise too close to tell if one is within that margin. Signs are counted likewise. A percentage is null where the mean size is within the margin. Agreement between methods doesn't show that they're right.", "quantities": [{"quantity": "log₁₀ K of exchange, with no outer waters", "methods_and_checks": ["Single points in def2-TZVPD and SMD water, with any CCSD(T) in a local approximation (DLPNO) and near its basis limit, on B3LYP-D4's structures and vibrations of the lowest forms that a learned potential proposed, at 25 °C. Each species' form was chosen by ωB97M-V, allowing for outer waters, and so needn't be its lowest without them, or in another method. We found too few measured constants of this sort to check it. As a rough guide, this is the check of our binding constants. Against 553 binding constants that were measured, or follow from measured constants, ωB97M-V's values with no outer waters were 9.3 powers of ten off on average (185% of their mean size), with a mean error of +9.3.", "The local approximation can err more for a metal's oxo ions than for other species. On seven such reactions it was within 0.04 eV of canonical CCSD(T) for four, and off by 1.0, 2.2 and 2.3 powers of ten for the rest, the last being for HMnO₄'s pKa with no outer waters, which it puts at −2.0 against the canonical −4.3 (about 50% off)."], "members": [{"member": "q = 0", "note": "[CrO₂(OH)₂] + HF ⇌ [CrO₂F(OH)] + H₂O. Its record lists a doubt.", "ωB97M-V": 1.5, "PBE0-D3(BJ)": 1.0, "r²SCAN-D4": 1.6, "LC-ωPBE-D3(BJ)": 2.1, "CCSD(T)": 1.0}, {"member": "q = −1", "note": "[CrO₃(OH)]⁻ + HF ⇌ [CrO₃F]⁻ + H₂O. Its record lists a doubt.", "ωB97M-V": 5.5, "PBE0-D3(BJ)": 5.1, "r²SCAN-D4": 5.6, "LC-ωPBE-D3(BJ)": 6.0, "CCSD(T)": 5.4}], "agreement": {"margin": 0.5, "all methods": {"on_each_member's_sign": {"agree": 2, "disagree": 0}, "on_each_pair's_order": {"agree": 1, "disagree": 0}}, "PBE0-D3(BJ) against ωB97M-V": {"on_each_member's_sign": {"agree": 2, "disagree": 0}, "on_each_pair's_order": {"agree": 1, "disagree": 0}, "mean_difference": -0.45, "mean_absolute_difference_as_percent_of_the_mean_size": 12.9, "mean_absolute_difference_in_changes_between_members_as_percent_of_their_mean_size": 2.5}, "r²SCAN-D4 against ωB97M-V": {"on_each_member's_sign": {"agree": 2, "disagree": 0}, "on_each_pair's_order": {"agree": 1, "disagree": 0}, "mean_difference": 0.1, "mean_absolute_difference_as_percent_of_the_mean_size": 2.9, "mean_absolute_difference_in_changes_between_members_as_percent_of_their_mean_size": 0.0}, "LC-ωPBE-D3(BJ) against ωB97M-V": {"on_each_member's_sign": {"agree": 2, "disagree": 0}, "on_each_pair's_order": {"agree": 1, "disagree": 0}, "mean_difference": 0.55, "mean_absolute_difference_as_percent_of_the_mean_size": 15.7, "mean_absolute_difference_in_changes_between_members_as_percent_of_their_mean_size": 2.5}, "CCSD(T) against ωB97M-V": {"on_each_member's_sign": {"agree": 2, "disagree": 0}, "on_each_pair's_order": {"agree": 1, "disagree": 0}, "mean_difference": -0.3, "mean_absolute_difference_as_percent_of_the_mean_size": 8.6, "mean_absolute_difference_in_changes_between_members_as_percent_of_their_mean_size": 10.0}}}, {"quantity": "the product's shortest bond from the centre to that ligand, in Å", "methods_and_checks": ["B3LYP-D4 in C-PCM water, with no outer waters. Each species' form was chosen by ωB97M-V, allowing for outer waters, and so needn't be its lowest without them, or in another method."], "members": [{"member": "q = 0", "note": "In [CrO₂F(OH)].", "B3LYP-D4": 1.74}, {"member": "q = −1", "note": "In [CrO₃F]⁻.", "B3LYP-D4": 1.778}]}]}